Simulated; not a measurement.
{"formula": "MgMnI4", "space_group": "R-3m", "property": "relaxed structure and formation energy", "method": {"name": "r²SCAN+U+rVV10 (U = 1.7 eV on Mn)", "program": "our DFT code", "known_error": "On oxides and halides with a U in our tests, it missed measured formation enthalpies by 0.03 eV per atom and volumes by 2% on average. Its competing phases and elements may have used any of our builds. Put on one zero, their energies agreed within 0.13 meV per atom in nine of ten, but about one magnetic run in fifty ended in another state."}, "notes": ["A learned potential took the relaxation's first steps, and DFT finished it. No distortion of lower symmetry was looked for, except any that an order of spins or orbitals brings, so the crystal may be unstable against one.", "The values with spin–orbit coupling rest on a further run, with no atom moved and the spins started along c. All the others leave it out. In our tests on six compounds, our DFT code and VASP differed by 0.01 eV per atom on average in the coupling's effect on the formation energy.", "The hull is built from a list of measured and predicted phases of these elements, in the same method. Most of those were relaxed by a learned potential and then loosely by DFT, which in a few left the potential's cell as it was.", "The energies of the metals with a U, and of O₂, F₂ and Cl₂, each have a shift that is fitted to measured formation enthalpies.", "A label such as I1 counts that element's sites, in the structure's order.", "Through its 6 I, Mg shares edges with 6 Mg. Through its 6 I, Mn shares edges with 6 Mn.", "The formation energy is relative to hcp Mg, Mn's fitted energy and solid I₂.", "In our tests on five chlorides and bromides, the gap in r²SCAN with a U was up to 1.5 eV too narrow.", "With spin–orbit coupling a gap in r²SCAN+U+rVV10 is usually too narrow, so it needn't be nearer the real one than the gap without.", "r²SCAN+U+rVV10 can choose the wrong magnetic order, or give one to a crystal that really has none."], "caution": "Some of these results are doubtful; see the notes after them.", "values": {"formation_energy_eV_per_atom": -1.035, "energy_above_hull_meV_per_atom": 0, "band_gap_eV": 2.84, "gap_is_direct": false, "least_direct_gap_eV": 3.47, "density_g_per_cm3": 4.76, "volume_Å3_per_atom": 34.14, "magnetic_order": "ferromagnetic", "kind_of_order_is_decided_in_this_method": false, "net_moment_μB_per_formula_unit": 5.0, "formation_energy_with_spin_orbit_eV_per_atom": -1.017, "band_gap_with_spin_orbit_eV": 2.52, "dimensions_of_bonding": 2, "is_polar": false, "nearest_neighbours_Å": {"Mg–I": 2.92, "Mn–I": 2.92}, "neighbours": {"Mg": "6 I at 2.92 Å [MgI₆ octahedron]", "Mn": "6 I at 2.92 Å [MnI₆ octahedron]", "I1": "3 Mn at 2.92 Å", "I2": "3 Mg at 2.92 Å"}, "lowest_mixture_of_other_formulas": [{"formula": "MnI2", "space_group": "P-3m1", "share_of_atoms": 0.5, "formation_energy_eV_per_atom": -0.848, "structure_is_from": "the Materials Project"}, {"formula": "MgI2", "space_group": "P-3m1", "share_of_atoms": 0.5, "formation_energy_eV_per_atom": -1.223, "structure_is_from": "the Materials Project"}], "energy_above_that_mixture_meV_per_atom": 0}, "structure": {"cell": {"a": 4.149, "c": 41.223}, "sites": [["Mg", "3a", 0, 0, 0], ["Mn", "3b", 0, 0, 0.5], ["I", "6c", 0, 0, 0.2071], ["I", "6c", 0, 0, 0.3739]], "relaxed_in": "r²SCAN+U+rVV10 (U = 1.7 eV on Mn)", "before_relaxation": {"source": "a calculated one, made by putting other elements into a structure from the Materials Project or the Crystallography Open Database and relaxing it with the learned potential PET-OMat", "space_group": "R-3m", "cell": {"a": 4.201, "c": 44.871}, "sites": [["Mg", "3a", 0, 0, 0], ["Mn", "3b", 0, 0, 0.5], ["I", "6c", 0, 0, 0.2031], ["I", "6c", 0, 0, 0.3706]]}}, "notes_on_the_results": {"notes": ["The lowest orders that were compared lie within 1 meV per magnetic atom of each other, so in this method the crystal would order only below about 10 K, if at all, unless other pairs of spins couple more strongly.", "The strongest bonds, judged by their lengths, form layers, and the shortest contact between those is I–I at 4.27 Å.", "Another structure of this formula, one from Alexandria in space group P2/m, lies 1 meV per atom above the crystal, which counts as a tie, and has nearly the same volume.", "The magnetic order is undecided, since the lowest states are too close to rank with confidence.", "Occupations of the d shells' natural orbitals, out of 1 for each spin, with U = 1.7 eV on Mn: Mn, majority 1.00 × 5 and minority 0.11 × 2, 0.02 × 3.", "The band gap runs from the top of the valence bands at the zone-boundary point k = (0, 0, 1.5) in the majority spin to the bottom of the conduction bands at the zone-boundary point k = (0, 0.5, 1) in the other. The least direct gap within one spin lies at the zone-boundary point k = (0, 0.5, 1). Here k is in the reciprocal axes of the conventional cell."]}, "run_times": {"relaxation_and_ground_state": ["Our DFT code, r²SCAN+U+rVV10 single point, 13 runs (spin-polarised): from 9 s (6 atoms, 49 k-points) to 18 s (12 atoms, 32 k-points, light settings) on 4 vCPUs (Intel Xeon), summing to 2.7 min.", "Our DFT code, r²SCAN+U+rVV10 single point, 5 runs (spin-polarised, light settings): from 7 s (12 atoms, 64 k-points) to 17 s (24 atoms, 64 k-points) on 16 vCPUs, summing to 58 s.", "Our DFT code, r²SCAN+U+rVV10 relaxation, 2 runs (6 atoms, spin-polarised): 14 s (64 k-points, 2 steps) and 18 s (49 k-points, 7 steps) on 4 vCPUs (Intel Xeon).", "Our DFT code, r²SCAN+U+rVV10 relaxation, 3 runs (spin-polarised, 2 steps): from 6 s (6 atoms, 196 k-points) to 8 s (6 atoms, 200 k-points) on 16 vCPUs (AMD EPYC), summing to 21 s.", "Our DFT code, r²SCAN+U+rVV10 single point with band energies, 2 runs (6 atoms, 200 k-points, spin-polarised): 5 s (bands at 34 k-points) and 8 s (bands at 41 k-points) on 16 vCPUs (AMD EPYC).", "Our DFT code, r²SCAN+U+rVV10 single point with band energies, 2 runs (6 atoms, spin-polarised): 14 s (49 k-points, bands at 13 k-points) and 19 s (200 k-points, bands at 12 k-points) on 4 vCPUs (Intel Xeon).", "Our DFT code, r²SCAN+U+rVV10+SOC single point with band energies, 2 runs (6 atoms, 49 k-points): 6 s (bands at 13 k-points) and 6 s (with a search for the band edges over many further k-points) on 16 vCPUs (AMD EPYC).", "Together these used 43 vCPU-minutes."]}}